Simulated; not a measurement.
{"formula": "SrAuZn2In", "space_group": "I4mm", "property": "orbital make-up of the electronic states", "method": {"name": "r²SCAN, with Löwdin's projections of the states", "program": "our DFT code", "known_error": "In our tests on 61 crystals, our DFT code and VASP agreed within 0.05 eV on a centre and 1 point on a share nine times in ten, but another choice of orbitals often changes a share by 10 to 60% of itself, and typically moves a centre by 0.1 eV, or by 0.3 for an early metal's d and 0.7 for a metal's p."}, "notes": ["Our DFT code projects the states on free atoms' orbitals, made orthogonal by Löwdin's method, and our own script averages over energy, so counts and shares are approximate.", "A shell's centre is the mean energy of the middle 80% of its filled states, over all its element's atoms, and its marks are the means around their 10% and 90% points. Its count includes its share of the bonds, so a formally empty shell has one too.", "In our tests against measurement (in arXiv:1505.05245 and arXiv:2007.11150), r²SCAN put the d states of Zn and Cd 1.6 to 3.2 eV too high.", "Energies are from the Fermi level, and states are counted down to −12 eV, or −17 for Zn 3d, In 5s and In 5p. A shell may have gaps between its marks, so its centre is a mean and needn't be a level. Weight in a distant band can pull a mark far out, and the centre too.", "Densities of states are of both spins, and are converged to about 5%, except beside narrow peaks and in dips. Those at the Fermi level are averaged over about 0.1 eV, so beside a steep edge they take in its tail.", "The rest of the states lies in shells that aren't named, such as most elements' outer s, or in no orbital, as between the atoms. Most metals' empty p shells aren't projected on, so their neighbours' counts and shares take in part of that weight.", "The empty d shell of Sr is projected on for the shares, and not for the counts.", "The d shell of Sr is wide enough to take in part of the neighbours' states, so its weight at the Fermi level can be too high.", "These states are calculated without spin–orbit coupling, which would split Au 5d and In 5p."], "values": {"filled_shells": {"Au 5d": {"electrons_per_atom": 9.8, "centre_eV": -4.79, "lower_mark_eV": -6.0, "upper_mark_eV": -3.9}, "Zn 3d": {"electrons_per_atom": 10.0, "centre_eV": -7.4, "lower_mark_eV": -7.7, "upper_mark_eV": -7.0}, "In 5s": {"electrons_per_atom": 1.6, "centre_eV": -5.61, "lower_mark_eV": -8.1, "upper_mark_eV": -1.6}, "In 5p": {"electrons_per_atom": 3.2, "centre_eV": -2.26, "lower_mark_eV": -6.0, "upper_mark_eV": -0.3}}, "states_at_the_fermi_level_per_eV_per_atom": 0.48, "mean_states_per_eV_per_atom_in_ranges_from_the_fermi_level": {"−1.5 to 0 eV": 0.42, "−0.3 to 0 eV": 0.54, "0 to 0.3 eV": 0.44, "0 to 1.5 eV": 0.36}, "shares_at_the_fermi_level_percent": {"In 5p": 32, "Sr 4d": 30, "Au 5d": 3, "In 5s": 2, "Zn 3d": 1, "the rest": 32}, "states_at_the_fermi_level_per_eV_per_atom_of_its_element": {"Sr 4d": 0.73, "Au 5d": 0.079, "Zn 3d": 0.009, "In 5s": 0.053, "In 5p": 0.77}}, "structure": {"cell": {"a": 4.542, "c": 11.024}, "sites": [["Sr", "2a", 0, 0, 0], ["Au", "2a", 0, 0, 0.3789], ["Zn", "4b", 0, 0.5, 0.2616], ["In", "2a", 0, 0, 0.6274]], "relaxed_in": "r²SCAN", "starting_structure": "a calculated one from the Open Quantum Materials Database"}, "ground_state": {"method": "r²SCAN", "program": "our DFT code", "energy_above_hull_meV_per_atom": 68, "magnetic_order": "none"}, "notes_on_the_results": {"notes": ["Within 1.5 eV of the Fermi level the density of states, per eV and atom and averaged over about 0.1 eV, is highest (0.56) at −0.20 eV. Within 1.5 eV of the Fermi level it is lowest (0.29) at the upper end of that range."]}, "run_times": {"this_property": ["Our DFT code, r²SCAN single point with density of states, 2 runs (5 atoms, 9×9×9 k-mesh, 16×16×16 k-mesh for the density of states): 2.1 to 2.3 min each on 4 vCPUs (Intel Xeon).", "Of these, the runs added for the analysis of the shells (methods run: r²SCAN) used 8.6 vCPU-minutes.", "Of these, the runs added for the analysis of the Fermi level (methods run: r²SCAN) used 9.3 vCPU-minutes.", "A calculation may also rest on runs that weren't added for it."]}}